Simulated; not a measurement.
{"formula": "K3BiSe3", "space_group": "P2_13", "property": "orbital make-up of the electronic states", "method": {"name": "r²SCAN+rVV10, with Löwdin's projections of the states", "program": "our DFT code", "known_error": "In our tests on 61 crystals, our DFT code and VASP agreed within 0.05 eV on a centre and 1 point on a share nine times in ten, but another choice of orbitals often changes a share by 10 to 60% of itself, and typically moves a centre by 0.1 eV, or by 0.3 for an early metal's d and 0.7 for a metal's p."}, "notes": ["Our DFT code projects the states on free atoms' orbitals, made orthogonal by Löwdin's method, and our own script averages over energy, so counts and shares are approximate.", "A shell's centre is the mean energy of the middle 80% of its filled states, over all its element's atoms, and its marks are the means around their 10% and 90% points. Its count includes its share of the bonds, so a formally empty shell has one too.", "Energies are from the valence-band top, and states are counted down to −17 eV. A shell may have gaps between its marks, so its centre is a mean and needn't be a level. Weight in a distant band can pull a mark far out, and the centre too.", "The shares of the highest filled and the lowest empty state are means over any states that are degenerate with them. Those within 0.3 eV can differ, since a flatter band nearby can outweigh that state.", "The rest of the states lies in shells that aren't named, such as most elements' outer s, or in no orbital, as between the atoms. Most metals' empty p shells aren't projected on, so their neighbours' counts and shares take in part of that weight.", "These states are calculated without spin–orbit coupling, which would split Bi 6p and Se 4p.", "The remaining notes are on the crystal's structure and ground state.", "Without spin–orbit coupling, the gap in r²SCAN+rVV10 of a compound of Pb, Bi or Po can be far wider than the real one, as it is in PbTe and Bi₂Te₃.", "With spin–orbit coupling a gap in r²SCAN+rVV10 is usually too narrow, so it needn't be nearer the real one than the gap without."], "caution": "The crystal's structure or ground state is in some doubt; see the notes after the results.", "values": {"filled_shells": {"K 3p": {"electrons_per_atom": 6.0, "centre_eV": -12.95, "lower_mark_eV": -13.3, "upper_mark_eV": -12.6}, "Bi 6s": {"electrons_per_atom": 1.8, "centre_eV": -9.98, "lower_mark_eV": -12.7, "upper_mark_eV": -5.6}, "Bi 6p": {"electrons_per_atom": 2.6, "centre_eV": null, "lower_mark_eV": null, "upper_mark_eV": -1.3}, "Se 4p": {"electrons_per_atom": 5.0, "centre_eV": -0.89, "lower_mark_eV": -2.5, "upper_mark_eV": -0.1}}, "shares_within_0.3_eV_of_the_valence_band_top_percent": {"Se 4p": 93, "Bi 6p": 2, "Bi 6s": 2, "the rest": 3}, "shares_within_0.3_eV_of_the_conduction_band_bottom_percent": {"Bi 6p": 47, "Se 4p": 33, "Bi 6s": 4, "the rest": 17}, "shares_of_the_highest_filled_state_percent": {"Se 4p": 89, "Bi 6p": 5, "Bi 6s": 3, "the rest": 2}, "shares_of_the_lowest_empty_state_percent": {"Bi 6p": 47, "Se 4p": 35, "Bi 6s": 5, "the rest": 13}}, "structure": {"cell": {"a": 9.685}, "sites": [["K", "4a", 0.0715, 0.0715, 0.0715], ["K", "4a", 0.3155, 0.3155, 0.3155], ["K", "4a", 0.8243, 0.8243, 0.8243], ["Bi", "4a", 0.538, 0.538, 0.538], ["Se", "12b", 0.0006, 0.2253, 0.3859]], "relaxed_in": "r²SCAN+rVV10", "starting_structure": "a measured one from the Crystallography Open Database"}, "ground_state": {"method": "r²SCAN+rVV10", "program": "our DFT code", "energy_above_hull_meV_per_atom": 0, "magnetic_order": "none"}, "notes_on_the_results": {"notes": ["Part of Bi 6p lies far down, among the s bands, which pull its lower mark down to −8.7 eV, and can pull its centre too, which comes out at −2.71 eV, so neither is given as a value.", "The highest energy at which K 3p holds most of the states is −12.63 eV, with no empty range between that and the next filled states.", "The remaining notes are on the crystal's structure and ground state.", "The ground state's band edges weren't searched for again with spin–orbit coupling, so its gap with that may be too wide."]}, "run_times": {"this_property": ["Our DFT code, r²SCAN+rVV10 single point with density of states (28 atoms, 3×3×3 k-mesh, 6×6×6 k-mesh for the density of states): 2.0 min on 16 vCPUs (AMD EPYC)."]}}